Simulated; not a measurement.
{"formula": "C2H6CdCl2N10", "space_group": "P2_1/c", "property": "band gap under pressure", "method": {"name": "r²SCAN+rVV10, from cells of slightly less and more volume with the shape and atoms relaxed, at 0 K", "program": "dft", "known_error": "In our tests of r²SCAN on nine mostly stiff crystals without moments, the gap's dE/d ln V was on average 1.0 eV from the measured one and its dE/dP 7 meV per GPa, though a soft crystal's error per GPa can be many times that."}, "notes": ["Its molecules, chains or layers are only weakly bound to one another, so the modulus, and any slope per GPa, is rough.", "The remaining notes are on the crystal's structure and ground state.", "The gap in r²SCAN+rVV10 is typically 20 to 30% too narrow, by our tests."], "caution": "Some of these results are doubtful; see the notes after them.", "values": {"gap_slope_with_pressure_meV_per_GPa": -133, "gap_slope_with_log_volume_eV": 2.62, "least_direct_gap_slope_with_log_volume_eV": 2.05, "hydrostatic_bulk_modulus_GPa": 19.6}, "structure": {"cell": {"a": 3.677, "b": 16.518, "c": 8.301, "beta": 109.66}, "sites": [["Cd", "2a", 0, 0, 0], ["C", "4e", 0.3795, 0.1544, 0.2846], ["N", "4e", 0.0522, 0.6924, 0.4497], ["N", "4e", 0.0858, 0.2421, 0.6301], ["N", "4e", 0.1182, 0.1266, 0.1396], ["N", "4e", 0.3577, 0.236, 0.2779], ["N", "4e", 0.3954, 0.6101, 0.0866], ["H", "4e", 0.1902, 0.6378, -0.0118], ["H", "4e", 0.3564, 0.5514, 0.1126], ["H", "4e", 0.5283, 0.2218, 0.8617], ["Cl", "4e", 0.3407, 0.0552, 0.7906]], "relaxed_in": "r²SCAN+rVV10", "starting_structure": "a measured one from the Crystallography Open Database"}, "ground_state": {"method": "r²SCAN+rVV10", "program": "dft", "energy_above_hull_meV_per_atom": 198, "band_gap_eV": 4.25, "magnetic_order": "none"}, "notes_on_the_results": {"notes": ["With 2% less and more volume (steps of 0.02 in ln V), and the shape and atoms relaxed, the pressure changes by +0.43 and −0.36 GPa, which is a bulk modulus of 19.6 GPa. Each 1% of volume changes a by 0.42%, b by 0.18% and c by 0.58%, and the angles too.", "The r²SCAN+rVV10 gap changes by −55 meV when squeezed and by +49 meV when stretched, so dE/d ln V is 2.62 eV and dE/dP is −133.4 meV per GPa.", "The least direct gap changes by −44 meV when squeezed and by +38 meV when stretched, so its dE/d ln V is 2.05 eV and its dE/dP is −104.6 meV per GPa.", "Its elastic constants didn't settle whether the structure is mechanically stable, and these results are for it with its symmetry kept."]}, "run_times": {"this_property": ["r²SCAN+rVV10 relaxation in a fixed cell, 9 runs (42 atoms, 80 k-points): from 12 s (1 step) to 59 s (9 steps) on 16 vCPUs (AMD EPYC), summing to 5.9 min.", "r²SCAN+rVV10 single point with band energies, 3 runs (42 atoms, 20 k-points): from 16 s (bands at 59 k-points) to 17 s (bands at 41 k-points) on 16 vCPUs (AMD EPYC), summing to 49 s.", "Together these used 1.8 vCPU-hours."]}}